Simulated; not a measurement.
{"formula": "KTl2BS3", "space_group": "P2_1/m", "property": "orbital make-up of the electronic states", "method": {"name": "r²SCAN+rVV10, with Löwdin's projections of the states", "program": "our DFT code", "known_error": "In our tests on 61 crystals, our DFT code and VASP agreed within 0.05 eV on a centre and 1 point on a share nine times in ten, but another choice of orbitals often changes a share by 10 to 60% of itself, and typically moves a centre by 0.1 eV, or by 0.3 for an early metal's d and 0.7 for a metal's p."}, "notes": ["Our DFT code projects the states on free atoms' orbitals, made orthogonal by Löwdin's method, and our own script averages over energy, so counts and shares are approximate.", "A shell's centre is the mean energy of the middle 80% of its filled states, over all its element's atoms, and its marks are the means around their 10% and 90% points. Its count includes its share of the bonds, so a formally empty shell has one too.", "Energies are from the valence-band top, and states are counted down to −17 eV. A shell may have gaps between its marks, so its centre is a mean and needn't be a level. Weight in a distant band can pull a mark far out, and the centre too.", "The shares of the highest filled and the lowest empty state are means over any states that are degenerate with them. Those within 0.3 eV can differ, since a flatter band nearby can outweigh that state.", "The rest of the states lies in shells that aren't named, such as most elements' outer s, or in no orbital, as between the atoms. Most metals' empty p shells aren't projected on, so their neighbours' counts and shares take in part of that weight.", "These states are calculated without spin–orbit coupling, which would split Tl 6p.", "The remaining notes are on the crystal's structure and ground state.", "The gap in r²SCAN+rVV10 is typically 20 to 30% too narrow, by our tests.", "With spin–orbit coupling a gap in r²SCAN+rVV10 is usually too narrow, so it needn't be nearer the real one than the gap without."], "structure": {"cell": {"a": 5.5, "b": 9.562, "c": 6.628, "beta": 96.9}, "sites": [["K", "2e", 0.2031, 0.25, 0.0495], ["Tl", "4f", 0.257, 0.5494, 0.6594], ["B", "2e", 0.6038, 0.25, 0.7395], ["S", "2e", 0.3298, 0.25, 0.5512], ["S", "4f", 0.2678, 0.5844, 0.1661]], "relaxed_in": "r²SCAN+rVV10", "starting_structure": "a calculated one, made by putting other elements into a structure from the Materials Project or the Crystallography Open Database and relaxing it with the learned potential PET-OMat"}, "values": {"filled_shells": {"K 3p": {"electrons_per_atom": 6.0, "centre_eV": -13.86, "lower_mark_eV": -14.1, "upper_mark_eV": -13.7}, "Tl 6s": {"electrons_per_atom": 1.8, "centre_eV": -4.55, "lower_mark_eV": -6.4, "upper_mark_eV": -1.0}, "Tl 6p": {"electrons_per_atom": 1.0, "centre_eV": null, "lower_mark_eV": null, "upper_mark_eV": -1.0}, "B 2p": {"electrons_per_atom": 2.3, "centre_eV": null, "lower_mark_eV": null, "upper_mark_eV": -2.7}, "S 3p": {"electrons_per_atom": 4.6, "centre_eV": -2.5, "lower_mark_eV": -5.7, "upper_mark_eV": -0.7}}, "shares_within_0.3_eV_of_the_valence_band_top_percent": {"S 3p": 72, "Tl 6s": 21, "Tl 6p": 5, "the rest": 2}, "shares_within_0.3_eV_of_the_conduction_band_bottom_percent": {"Tl 6p": 71, "S 3p": 6, "B 2p": 4, "Tl 6s": 1, "the rest": 18}, "shares_of_the_highest_filled_state_percent": {"S 3p": 69, "Tl 6s": 24, "Tl 6p": 6, "the rest": 1}, "shares_of_the_lowest_empty_state_percent": {"Tl 6p": 78, "S 3p": 3, "B 2p": 1, "the rest": 19}}, "ground_state": {"method": "r²SCAN+rVV10", "program": "our DFT code", "energy_above_hull_meV_per_atom": 5, "magnetic_order": "none"}, "notes_on_the_results": {"notes": ["Part of Tl 6p lies far down, among the s bands, which pull its lower mark down to −13.0 eV, and can pull its centre too, which comes out at −3.89 eV, so neither is given as a value.", "Part of B 2p lies far down, among the s bands, which pull its lower mark down to −12.6 eV, and can pull its centre too, which comes out at −6.64 eV, so neither is given as a value.", "The highest energy at which K 3p holds most of the states is −13.62 eV, and the next band begins 0.95 eV above that."]}, "run_times": {"this_property": ["Our DFT code, r²SCAN+rVV10 single point with density of states (14 atoms, 60 k-points, 540-point k-mesh for the density of states): 69 s on 16 vCPUs (Intel Xeon)."]}}